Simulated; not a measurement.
{"formula": "Cs2KFeCl6", "space_group": "Fm-3m", "property": "orbital make-up of the electronic states", "method": {"name": "r²SCAN+U+rVV10 (U = 2.5 eV on Fe), with Löwdin's projections of the states", "program": "our DFT code", "known_error": "In our tests on eleven compounds of Cr to Ni, VASP's U, which acts on other orbitals than our DFT code's, gave the d states 1 to 9 points more of the valence edge, in one made the lowest empty state another band's, and moved the d states' centre up by up to 0.4 eV and the anion's p down by up to 0.6 in the five where those were compared, while another choice of orbitals often changes a share by 10 to 60% of itself."}, "notes": ["Our DFT code projects the states on free atoms' orbitals, made orthogonal by Löwdin's method, and our own script averages over energy, so counts and shares are approximate.", "A shell's centre is the mean energy of the middle 80% of its filled states, over all its element's atoms, and its marks are the means around their 10% and 90% points. Its count includes its share of the bonds, so a formally empty shell has one too.", "Energies are from the valence-band top, and states are counted down to −12 eV, or −17 for Cs 5p, K 3p and Cl 3p. A shell may have gaps between its marks, so its centre is a mean and needn't be a level. Weight in a distant band can pull a mark far out, and the centre too.", "The U lowers the filled states of the shell that it acts on and raises the empty ones, so these figures depend on its size.", "The shares of the highest filled and the lowest empty state are means over any states that are degenerate with them. Those within 0.3 eV can differ, since a flatter band nearby can outweigh that state.", "The rest of the states lies in shells that aren't named, such as most elements' outer s, or in no orbital, as between the atoms. Most metals' empty p shells aren't projected on, so their neighbours' counts and shares take in part of that weight.", "The empty d shell of Cs isn't projected on, so the other atoms' shares take in part of that weight.", "These states are calculated without spin–orbit coupling, which would split Cs 5p.", "The remaining notes are on the crystal's structure and ground state.", "In our tests on five chlorides and bromides, the gap in r²SCAN with a U was up to 1.5 eV too narrow.", "r²SCAN+U+rVV10 can choose the wrong magnetic order, or give one to a crystal that really has none."], "structure": {"cell": {"a": 10.635}, "sites": [["Cs", "8c", 0.25, 0.25, 0.25], ["K", "4a", 0, 0, 0], ["Fe", "4b", 0.5, 0.5, 0.5], ["Cl", "24e", 0.2754, 0, 0]], "relaxed_in": "r²SCAN+U+rVV10 (U = 2.5 eV on Fe)", "starting_structure": "a calculated one from the Open Quantum Materials Database"}, "values": {"filled_shells": {"Cs 5p": {"electrons_per_atom": 6.0, "centre_eV": -6.0, "lower_mark_eV": -6.1, "upper_mark_eV": -5.9}, "K 3p": {"electrons_per_atom": 6.0, "centre_eV": -11.16, "lower_mark_eV": -11.4, "upper_mark_eV": -11.1}, "Fe 3d": {"electrons_per_atom": 5.7, "centre_eV": -5.61, "lower_mark_eV": -6.2, "upper_mark_eV": -1.8}, "Cl 3p": {"electrons_per_atom": 5.7, "centre_eV": -1.15, "lower_mark_eV": -2.7, "upper_mark_eV": -0.2}}, "shares_within_0.3_eV_of_the_valence_band_top_percent": {"Cl 3p": 96, "Fe 3d": 3, "the rest": 1}, "shares_within_0.3_eV_of_the_conduction_band_bottom_percent": {"Fe 3d": 84, "Cl 3p": 14, "the rest": 2}, "shares_of_the_highest_filled_state_percent": {"Cl 3p": 99, "Fe 3d": 1}, "shares_of_the_lowest_empty_state_percent": {"Fe 3d": 91, "Cl 3p": 6, "the rest": 2}}, "ground_state": {"method": "r²SCAN+U+rVV10", "program": "our DFT code", "energy_above_hull_meV_per_atom": 4, "magnetic_order": "antiferromagnetic"}, "notes_on_the_results": {"notes": ["The highest energy at which Cs 5p holds most of the states is −5.90 eV, and the next band begins 1.95 eV above that. The highest energy at which K 3p holds most of the states is −11.10 eV, and the next band begins 4.80 eV above that."]}, "run_times": {"this_property": ["Our DFT code, r²SCAN+U+rVV10 single point with density of states (20 atoms, 4×4×4 k-mesh, 9×9×9 k-mesh for the density of states, spin-polarised): 74 s on 16 vCPUs (Intel Xeon)."]}}